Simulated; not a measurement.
{"formula": "Sr3CaAl8", "space_group": "R3m", "property": "relaxed structure and formation energy", "method": {"name": "r²SCAN", "program": "dft", "known_error": "On alloys and other crystals with few anions or none in our tests, it missed measured formation enthalpies by 0.05 eV per atom and volumes by 1.5% on average. Its competing phases and elements may have used any of our builds. Put on one zero, their energies agreed within 0.13 meV per atom in nine of ten, but about one magnetic run in fifty ended in another state."}, "notes": ["A learned potential took the relaxation's first steps, and DFT finished it. No distortion of lower symmetry was looked for, except any that an order of spins or orbitals brings, so the crystal may be unstable against one.", "The hull is built from a list of measured and predicted phases of these elements, in the same method. Most of those were relaxed by a learned potential and then loosely by DFT, which in a few left the potential's cell as it was.", "The states at the Fermi level are averaged over about 0.1 eV.", "A label such as Sr1 counts that element's sites, in the structure's order.", "The formation energy is relative to fcc Sr (ferromagnetic in r²SCAN, unlike the real metal; the moments lower that metal by about 8 meV per Sr atom), fcc Ca and fcc Al.", "Our list of phases has no other structure of this formula, so none was compared.", "The relaxed crystal is itself among the listed phases, one from the Materials Project."], "structure": {"cell": {"a": 5.801, "c": 28.342}, "sites": [["Sr", "3a", 0, 0, 0], ["Sr", "3a", 0, 0, 0.1251], ["Sr", "3a", 0, 0, 0.5008], ["Ca", "3a", 0, 0, 0.6252], ["Al", "3a", 0, 0, 0.3128], ["Al", "3a", 0, 0, 0.8126], ["Al", "9b", 0.1666, 0.8334, 0.8971], ["Al", "9b", 0.1671, 0.8329, 0.395]], "relaxed_in": "r²SCAN", "before_relaxation": {"source": "a calculated one from the Materials Project", "space_group": "R3m", "cell": {"a": 5.783, "c": 28.472}, "sites": [["Sr", "3a", 0, 0, 0], ["Sr", "3a", 0, 0, 0.1253], ["Sr", "3a", 0, 0, 0.5009], ["Ca", "3a", 0, 0, 0.6257], ["Al", "3a", 0, 0, 0.313], ["Al", "3a", 0, 0, 0.8128], ["Al", "9b", 0.1664, 0.8336, 0.8973], ["Al", "9b", 0.1672, 0.8328, 0.3953]]}}, "values": {"formation_energy_eV_per_atom": -0.297, "energy_above_hull_meV_per_atom": 19, "cohesive_energy_eV_per_atom": 3.31, "band_gap_eV": 0.0, "states_at_fermi_level_per_eV_per_atom": 0.45, "unenhanced_sommerfeld_coefficient_mJ_per_K2_per_mol_of_atoms": 1.07, "density_g_per_cm3": 3.13, "volume_Å3_per_atom": 22.94, "magnetic_order": "none", "dimensions_of_bonding": 3, "is_polar": true, "nearest_neighbours_Å": {"Al–Al": 2.87, "Sr–Al": 3.36, "Ca–Al": 3.37}, "neighbours": {"Sr1": "12 Al (3 at 3.36, 6 at 3.39 and 3 at 3.40 Å), 1 Sr at 3.54 Å and 3 Ca at 3.55 Å", "Sr2": "12 Al (3 at 3.40, 6 at 3.41 and 3 at 3.42 Å) and 4 Sr (1 at 3.54 and 3 at 3.56 Å)", "Sr3": "12 Al (3 at 3.40, 6 at 3.41 and 3 at 3.44 Å), 1 Ca at 3.53 Å and 3 Sr at 3.56 Å", "Ca": "12 Al (3 at 3.37, 6 at 3.38 and 3 at 3.40 Å) and 4 Sr (1 at 3.53 and 3 at 3.55 Å)", "Al1": "6 Al at 2.87 Å, 3 Sr at 3.40 Å and 3 Ca at 3.40 Å [icosahedron]", "Al2": "6 Al (3 at 2.91 and 3 at 2.92 Å) and 6 Sr at 3.40 Å [icosahedron]", "Al3": "6 Al (1 at 2.87, 4 at 2.90 and 1 at 2.92 Å), 4 Sr (1 at 3.36, 2 at 3.41 and 1 at 3.42 Å) and 2 Ca at 3.38 Å [icosahedron]", "Al4": "6 Al (1 at 2.87, 2 at 2.89 and 3 at 2.91 Å), 1 Ca at 3.37 Å and 5 Sr (2 at 3.39, 2 at 3.41 and 1 at 3.44 Å) [icosahedron]"}, "lowest_mixture_of_other_formulas": [{"formula": "SrAl2", "space_group": "Imma", "share_of_atoms": 0.75, "formation_energy_eV_per_atom": -0.3, "structure_is_from": "the Materials Project"}, {"formula": "CaAl2", "space_group": "Fd-3m", "share_of_atoms": 0.25, "formation_energy_eV_per_atom": -0.363, "structure_is_from": "the Materials Project"}], "energy_above_that_mixture_meV_per_atom": 19}, "notes_on_the_results": {"notes": ["No moments survive from a start with parallel spins."]}, "run_times": {"relaxation_and_ground_state": ["r²SCAN single point, 4 runs (12 atoms): from 7 s (108 k-points, light settings) to 20 s (392 k-points) on 4 vCPUs (AMD EPYC), summing to 55 s.", "r²SCAN relaxation (12 atoms, 196 k-points, 4 steps): 8 s on 16 vCPUs (AMD EPYC).", "r²SCAN single point with band energies (12 atoms, 196 k-points, bands at 98 k-points): 14 s on 16 vCPUs (AMD EPYC).", "Together these used 9.5 vCPU-minutes."]}}